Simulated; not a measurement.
{"formula": "Nb5Ir", "space_group": "Cmmm", "property": "Bader charges", "method": {"name": "r²SCAN, with Bader's analysis of the density", "program": "our DFT code", "known_error": "In our tests on over 100 crystals, our DFT code's and VASP's mean charges of an element differed by 0.01 e in the median, and by about 0.3 e at most, in perchlorates, where our DFT code's match a calculation with all the electrons."}, "notes": ["Sites are numbered by element in the order of the structure's list, and are given only where an element's atoms differ by 0.05 e or more.", "A Bader charge is not an oxidation state: in a salt it's usually smaller, and in an alloy it also counts how the atoms share the space.", "Our own script averages the atoms' charges, and gives any maximum of the density on a bond between two like atoms of a non-metal or metalloid to those atoms.", "Electrons between the atoms, as in an electride, count as an atom's unless the density has a maximum there.", "The values leave out spin–orbit coupling."], "values": {"mean_charges_e": {"Nb": 0.4, "Ir": -1.99}, "charges_of_unlike_sites_e": {"Nb1": 0.21, "Nb2": 0.45, "Nb3": 0.44}, "mean_basin_volumes_Å3": {"Nb": 16.0, "Ir": 23.1}}, "structure": {"cell": {"a": 4.569, "b": 9.817, "c": 4.599}, "sites": [["Nb", "2a", 0, 0, 0], ["Nb", "4i", 0, 0.3351, 0], ["Nb", "4j", 0, 0.1638, 0.5], ["Ir", "2c", 0.5, 0, 0.5]], "relaxed_in": "r²SCAN", "starting_structure": "a calculated one from the Alexandria database"}, "ground_state": {"method": "r²SCAN", "program": "our DFT code", "energy_above_hull_meV_per_atom": 27, "magnetic_order": "none"}, "run_times": {"this_property": ["Our DFT code, r²SCAN single point with Bader charges (6 atoms, 900 k-points): 29 s on 4 vCPUs (AMD EPYC)."]}}